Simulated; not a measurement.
{"material": "amorphous Si₀.₆Zr₀.₄O₁.₄₅N₀.₃₆ on GaN", "family": "amorphous insulators on GaN and silicon carbide", "design": {"channel": "GaN", "host": "Si", "guest": "Zr", "share": 0.4, "nitrogen": 0.2}, "what": "one cell of amorphous Si₀.₆Zr₀.₄O₁.₄₅N₀.₃₆", "formula": "Zr16N14O59Si24", "method": "Quenched from the melt with the learned potential PET-MAD, which also gave the vibrations, and relaxed with its cell in r²SCAN (our DFT code). The gap with vibrations is from one snapshot, so its difference from the gap at rest is noisy. A gap is at Γ. It passes over one filled level for every 20 anions, and up to as many empty ones that are spread over fewer than ten atoms. The optical permittivity is from r²SCAN in VASP.", "check_against_measurements": {"summary": "Barriers for holes were compared with 18 photoemission values from three groups, mostly of simple oxides on GaN. A change of insulator within one group's values was 0.63 eV off, against 1.03 eV for predicting no change, but among the metal oxides alone it was hardly better than predicting no change. Barriers for electrons failed the same check (1.6 eV off, no better than no change), and oxynitrides, the interface's own dipole and the other properties are unchecked.", "properties": {"barrier for holes": {"bar": "missed, with an error in a change of 0.63 eV, where 0.5 was allowed and predicting no change gives 1.03", "least_change_taken_as_resolved": "0.65 eV"}}, "failed": {"barrier for electrons": "an error in a change of 1.63 eV, against a bar of 0.50 and 1.60 for predicting no change"}}, "known_limit": "Against 12 measured cases on GaN and SiC, ten of this method's conduction edges were within about 0.8 eV, as often high as low. MgO's was about 3 eV too low, and that of an oxide of Al and Ti 1.5 eV too high. So a change in the barrier for electrons between insulators was no better than predicting none.", "caveats": ["By our own rule, a cell is partly crystallised if its cations' strongest Bragg peak is over half a perfect crystal's. Glassy ones have 0.15 to 0.4 of it, and some lie between.", "The hybrid's gaps of these glasses can miss those of real films by about 2 eV either way. Silica's is 9.9 eV against a measured 8.9 (Afanas'ev and Stesmans, 2000), and MgO's barriers on GaN are 2.3 eV for holes and 0.1 for electrons, against a measured 1.2 and 2.8 (Supardan and colleagues, 2019)."], "quench_ps": 13.8, "partly_crystallised": false, "density_g_cm3": 3.611, "optical_permittivity_zz": 3.407, "gap_ev": {"r2scan": 3.482, "hse06": 4.434, "dielectric_dependent_pbe0": 5.583, "dielectric_dependent_pbe0_with_vibrations": 5.566}, "cations": {"Si": {"anions_around": 4.0, "median_bond_angstrom": 1.644}, "Zr": {"anions_around": 6.312, "median_bond_angstrom": 2.194}}, "largest_force_left_ev_angstrom": 0.041, "structure_from_learned_potential": {"lattice_angstrom": [[11.536, 0.0, 0.0], [0.0, 11.536, 0.0], [0.0, 0.0, 11.536]], "sites_fractional": [["Zr", 0.0362, 0.3815, 0.1484], ["Si", 0.2879, 0.7788, 0.5168], ["Si", 0.1385, 0.9268, 0.6787], ["Si", 0.5833, 0.4132, 0.5005], ["Zr", 0.1243, 0.0486, 0.1297], ["O", 0.5357, 0.4631, 0.9826], ["O", 0.1519, 0.0238, 0.3718], ["N", 0.8538, 0.6875, 0.5128], ["Zr", 0.1947, 0.5663, 0.3519], ["O", 0.6161, 0.8953, 0.0071], ["O", 0.9762, 0.5295, 0.2011], ["O", 0.6918, 0.1934, 0.3237], ["Si", 0.1626, 0.2627, 0.9489], ["O", 0.8905, 0.6989, 0.0704], ["O", 0.6528, 0.0783, 0.8379], ["O", 0.2927, 0.4252, 0.634], ["O", 0.5054, 0.5656, 0.7806], ["O", 0.6733, 0.6439, 0.6478], ["O", 0.6963, 0.2986, 0.1181], ["Si", 0.3519, 0.5057, 0.5374], ["O", 0.4329, 0.5606, 0.2141], ["Zr", 0.254, 0.2879, 0.3679], ["Si", 0.3249, 0.7065, 0.9164], ["Si", 0.959, 0.9613, 0.8734], ["O", 0.9197, 0.3694, 0.5871], ["O", 0.6989, 0.4311, 0.5717], ["Zr", 0.7957, 0.3634, 0.7029], ["N", 0.1085, 0.8588, 0.1857], ["O", 0.2251, 0.1635, 0.0284], ["Si", 0.5121, 0.0738, 0.8307], ["O", 0.3378, 0.784, 0.1484], ["Zr", 0.3949, 0.8949, 0.2569], ["Si", 0.9902, 0.1735, 0.2943], ["O", 0.1202, 0.2155, 0.2401], ["O", 0.1006, 0.4311, 0.4174], ["N", 0.9552, 0.0541, 0.2116], ["N", 0.7309, 0.541, 0.1663], ["Zr", 0.9524, 0.4984, 0.4898], ["O", 0.6424, 0.7324, 0.8512], ["Zr", 0.3269, 0.4701, 0.11], ["O", 0.8879, 0.0718, 0.8209], ["Si", 0.5753, 0.1769, 0.6217], ["O", 0.6534, 0.8383, 0.5465], ["Si", 0.6391, 0.6127, 0.7763], ["Zr", 0.7441, 0.3715, 0.2787], ["N", 0.4654, 0.1631, 0.7213], ["O", 0.8419, 0.4721, 0.3714], ["O", 0.4586, 0.1118, 0.9548], ["N", 0.4867, 0.9242, 0.8097], ["Zr", 0.3115, 0.2683, 0.7007], ["Si", 0.2034, 0.755, 0.1261], ["O", 0.0404, 0.9025, 0.7754], ["O", 0.0484, 0.6466, 0.4085], ["O", 0.2613, 0.9661, 0.7394], ["O", 0.3907, 0.3638, 0.833], ["O", 0.1754, 0.3887, 0.0127], ["Si", 0.1205, 0.1079, 0.4892], ["O", 0.5964, 0.4318, 0.3595], ["O", 0.5644, 0.7943, 0.2075], ["O", 0.2959, 0.0183, 0.176], ["O", 0.0033, 0.8604, 0.401], ["O", 0.4992, 0.9276, 0.3941], ["O", 0.0863, 0.0279, 0.5978], ["N", 0.9015, 0.2749, 0.235], ["O", 0.1874, 0.2409, 0.815], ["O", 0.1918, 0.6255, 0.1782], ["O", 0.8704, 0.7224, 0.2778], ["O", 0.3946, 0.1902, 0.3135], ["Si", 0.9231, 0.3333, 0.9136], ["Si", 0.5352, 0.9124, 0.5313], ["Si", 0.773, 0.1322, 0.8823], ["N", 0.7861, 0.2802, 0.8847], ["O", 0.3955, 0.3186, 0.1175], ["N", 0.5719, 0.0551, 0.5418], ["O", 0.0205, 0.2462, 0.9781], ["O", 0.3305, 0.437, 0.4114], ["O", 0.1747, 0.8165, 0.5986], ["Si", 0.7089, 0.7077, 0.5288], ["Zr", 0.5425, 0.115, 0.3709], ["Si", 0.8652, 0.6147, 0.1795], ["Zr", 0.7843, 0.1272, 0.1778], ["O", 0.2056, 0.4205, 0.2295], ["N", 0.2933, 0.633, 0.5017], ["O", 0.4901, 0.5024, 0.5521], ["O", 0.2062, 0.7454, 0.9831], ["N", 0.5375, 0.0296, 0.1924], ["N", 0.2582, 0.8233, 0.3765], ["O", 0.6998, 0.2211, 0.667], ["O", 0.9576, 0.3938, 0.7971], ["O", 0.9001, 0.4224, 0.0224], ["O", 0.4485, 0.752, 0.9631], ["Si", 0.1287, 0.8855, 0.3392], ["Si", 0.5524, 0.8263, 0.9044], ["Si", 0.619, 0.9124, 0.1462], ["Zr", 0.4047, 0.147, 0.1105], ["N", 0.4076, 0.8491, 0.5879], ["O", 0.7204, 0.5062, 0.8264], ["O", 0.871, 0.8746, 0.9383], ["O", 0.3203, 0.7518, 0.7843], ["N", 0.2264, 0.2043, 0.5201], ["O", 0.634, 0.6603, 0.4165], ["Si", 0.4462, 0.4811, 0.8741], ["Si", 0.3712, 0.8748, 0.7303], ["O", 0.7869, 0.094, 0.0165], ["O", 0.5357, 0.2752, 0.517], ["Si", 0.9365, 0.7358, 0.4058], ["Zr", 0.7072, 0.4274, 0.0034], ["Zr", 0.9121, 0.8674, 0.1053], ["Zr", 0.5869, 0.6174, 0.2609], ["O", 0.0022, 0.1679, 0.4339], ["O", 0.756, 0.9324, 0.1815], ["O", 0.3375, 0.5628, 0.9354], ["O", 0.0408, 0.9878, 0.99]]}, "structure_after_r2scan": {"lattice_angstrom": [[11.097, 0.114, -0.164], [0.114, 11.439, -0.089], [-0.164, -0.089, 11.863]], "sites_fractional": [["Zr", 0.0403, 0.3818, 0.1486], ["Si", 0.2851, 0.7782, 0.5119], ["Si", 0.1295, 0.9331, 0.6644], ["Si", 0.591, 0.4137, 0.5052], ["Zr", 0.1304, 0.0519, 0.1217], ["O", 0.5182, 0.4732, 0.9837], ["O", 0.1487, 0.015, 0.3769], ["N", 0.8595, 0.6813, 0.5194], ["Zr", 0.2028, 0.5683, 0.3436], ["O", 0.611, 0.8924, 0.0148], ["O", 0.9751, 0.5289, 0.2047], ["O", 0.6979, 0.1956, 0.3242], ["Si", 0.1696, 0.2639, 0.9499], ["O", 0.8853, 0.7084, 0.0902], ["O", 0.6586, 0.071, 0.8322], ["O", 0.2835, 0.4234, 0.6269], ["O", 0.4968, 0.5736, 0.7817], ["O", 0.6784, 0.6459, 0.6596], ["O", 0.6828, 0.2902, 0.1135], ["Si", 0.351, 0.5034, 0.5396], ["O", 0.4338, 0.5656, 0.2253], ["Zr", 0.2515, 0.2904, 0.3746], ["Si", 0.3096, 0.7145, 0.9077], ["Si", 0.9679, 0.9566, 0.8662], ["O", 0.9421, 0.3765, 0.6037], ["O", 0.7135, 0.4335, 0.5748], ["Zr", 0.8068, 0.3642, 0.7084], ["N", 0.1078, 0.8611, 0.1811], ["O", 0.2371, 0.1651, 0.0288], ["Si", 0.5123, 0.0772, 0.8308], ["O", 0.3425, 0.7833, 0.1452], ["Zr", 0.3912, 0.8907, 0.2618], ["Si", 0.9914, 0.1735, 0.2834], ["O", 0.1271, 0.2137, 0.2382], ["O", 0.1079, 0.4269, 0.4095], ["N", 0.9588, 0.0542, 0.2002], ["N", 0.7235, 0.5328, 0.1659], ["Zr", 0.9601, 0.4942, 0.4935], ["O", 0.6435, 0.7327, 0.8586], ["Zr", 0.3364, 0.4745, 0.1075], ["O", 0.8968, 0.0738, 0.8227], ["Si", 0.5792, 0.1775, 0.6252], ["O", 0.661, 0.8405, 0.5554], ["Si", 0.6378, 0.6136, 0.7818], ["Zr", 0.7417, 0.3689, 0.2756], ["N", 0.4664, 0.1666, 0.7216], ["O", 0.8452, 0.4537, 0.3791], ["O", 0.4694, 0.1194, 0.9551], ["N", 0.4815, 0.927, 0.8123], ["Zr", 0.3022, 0.2672, 0.6987], ["Si", 0.2027, 0.755, 0.1209], ["O", 0.0423, 0.8994, 0.7643], ["O", 0.0461, 0.6412, 0.3991], ["O", 0.257, 0.9786, 0.7212], ["O", 0.3836, 0.3698, 0.8252], ["O", 0.1829, 0.3907, 0.0135], ["Si", 0.1136, 0.1069, 0.485], ["O", 0.5991, 0.4339, 0.3688], ["O", 0.568, 0.7957, 0.2153], ["O", 0.3048, 0.0211, 0.1774], ["O", 0.9875, 0.8531, 0.382], ["O", 0.5003, 0.9275, 0.397], ["O", 0.0651, 0.0341, 0.5895], ["N", 0.9005, 0.2755, 0.222], ["O", 0.1864, 0.2364, 0.8194], ["O", 0.1925, 0.6245, 0.1691], ["O", 0.8336, 0.6965, 0.2957], ["O", 0.399, 0.1932, 0.3144], ["Si", 0.9218, 0.332, 0.923], ["Si", 0.5367, 0.9139, 0.5329], ["Si", 0.7776, 0.1288, 0.885], ["N", 0.7829, 0.2776, 0.8913], ["O", 0.4117, 0.3219, 0.121], ["N", 0.5727, 0.0566, 0.5441], ["O", 0.0252, 0.2452, 0.9876], ["O", 0.3394, 0.4371, 0.4134], ["O", 0.1657, 0.8238, 0.5825], ["Si", 0.7105, 0.7049, 0.5416], ["Zr", 0.5485, 0.1172, 0.3766], ["Si", 0.8564, 0.6125, 0.1838], ["Zr", 0.7728, 0.1241, 0.1717], ["O", 0.216, 0.4205, 0.2268], ["N", 0.2901, 0.6315, 0.502], ["O", 0.4938, 0.4982, 0.5649], ["O", 0.1941, 0.7555, 0.9817], ["N", 0.5548, 0.0362, 0.1967], ["N", 0.2553, 0.8114, 0.3695], ["O", 0.709, 0.2214, 0.6713], ["O", 0.9644, 0.3888, 0.8122], ["O", 0.8957, 0.4255, 0.0255], ["O", 0.4385, 0.7556, 0.9573], ["Si", 0.1197, 0.8807, 0.3318], ["Si", 0.5479, 0.8283, 0.9073], ["Si", 0.6221, 0.9085, 0.1503], ["Zr", 0.4178, 0.1508, 0.1107], ["N", 0.4069, 0.8495, 0.5867], ["O", 0.7162, 0.5015, 0.8318], ["O", 0.8806, 0.8669, 0.9252], ["O", 0.3035, 0.763, 0.7802], ["N", 0.2258, 0.1997, 0.5192], ["O", 0.6229, 0.6606, 0.4348], ["Si", 0.4327, 0.4902, 0.8689], ["Si", 0.3668, 0.8793, 0.725], ["O", 0.7916, 0.0824, 0.014], ["O", 0.5438, 0.275, 0.519], ["Si", 0.9262, 0.7268, 0.4043], ["Zr", 0.6968, 0.4213, 0.0062], ["Zr", 0.9155, 0.8781, 0.0902], ["Zr", 0.5931, 0.6202, 0.2764], ["O", 0.9977, 0.1732, 0.4199], ["O", 0.7649, 0.9265, 0.1807], ["O", 0.3188, 0.5706, 0.924], ["O", 0.0534, 0.9858, 0.9808]]}, "run_times": ["r²SCAN and HSE06 on the channel's crystal in our DFT code (4 atoms): 11 s on 16 vCPUs (Intel Xeon).", "melt, quench and vibrations of the glass with PET-MAD, 6 runs (113 atoms): 2,945 to 4,755 s each on 4 vCPUs (AMD EPYC).", "r²SCAN relaxation of the glass in our DFT code, 6 runs (113 atoms): 124 to 334 s each on 16 vCPUs (AMD EPYC, Intel Xeon).", "levels of the glass in our DFT code, once with HSE06 and twice with dielectric-dependent PBE0, 6 runs (113 atoms): 223 to 421 s each on 16 vCPUs (AMD EPYC, Intel Xeon).", "melt and quench of the insulator on the channel with PET-MAD, 10 runs (289 atoms): 1,328 to 1,519 s each on 16 vCPUs (AMD EPYC).", "r²SCAN relaxation of the stack in our DFT code, 10 runs (379 atoms): 303 to 977 s each on 16 vCPUs (AMD EPYC, Intel Xeon)."]}